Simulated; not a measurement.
{"formula": "TiNiZn", "space_group": "P-62m", "property": "orbital make-up of the electronic states", "method": {"name": "r²SCAN, with Löwdin's projections of the states", "program": "our DFT code", "known_error": "In our tests on 61 crystals, our DFT code and VASP agreed within 0.05 eV on a centre and 1 point on a share nine times in ten, but another choice of orbitals often changes a share by 10 to 60% of itself, and typically moves a centre by 0.1 eV, or by 0.3 for an early metal's d and 0.7 for a metal's p."}, "notes": ["Our DFT code projects the states on free atoms' orbitals, made orthogonal by Löwdin's method, and our own script averages over energy, so counts and shares are approximate.", "A shell's centre is the mean energy of the middle 80% of its filled states, over all its element's atoms, and its marks are the means around their 10% and 90% points. Its count includes its share of the bonds, so a formally empty shell has one too.", "In our tests against measurement (in arXiv:1505.05245 and arXiv:2007.11150), r²SCAN put the d states of Zn and Cd 1.6 to 3.2 eV too high.", "Energies are from the Fermi level, and states are counted down to −12 eV, or −17 for Ti 3d and Zn 3d. A shell may have gaps between its marks, so its centre is a mean and needn't be a level. Weight in a distant band can pull a mark far out, and the centre too.", "Densities of states are of both spins, and are converged to about 5%, except beside narrow peaks and in dips. Those at the Fermi level are averaged over about 0.1 eV, so beside a steep edge they take in its tail.", "The rest of the states lies in shells that aren't named, such as most elements' outer s, or in no orbital, as between the atoms. Most metals' empty p shells aren't projected on, so their neighbours' counts and shares take in part of that weight."], "caution": "The crystal's structure or ground state is in some doubt; see the notes after the results.", "values": {"filled_shells": {"Ti 3d": {"electrons_per_atom": 3.1, "centre_eV": -1.84, "lower_mark_eV": -4.6, "upper_mark_eV": -0.2}, "Ni 3d": {"electrons_per_atom": 8.9, "centre_eV": -2.24, "lower_mark_eV": -3.3, "upper_mark_eV": -1.2}, "Zn 3d": {"electrons_per_atom": 9.9, "centre_eV": -7.25, "lower_mark_eV": -7.5, "upper_mark_eV": -6.9}}, "states_at_the_fermi_level_per_eV_per_atom": 0.72, "mean_states_per_eV_per_atom_in_ranges_from_the_fermi_level": {"−1.5 to 0 eV": 0.76, "−0.3 to 0 eV": 0.88, "0 to 0.3 eV": 0.63, "0 to 1.5 eV": 0.74}, "shares_at_the_fermi_level_percent": {"Ti 3d": 53, "Ni 3d": 21, "Zn 3d": 1, "the rest": 25}, "states_at_the_fermi_level_per_eV_per_atom_of_its_element": {"Ti 3d": 1.16, "Ni 3d": 0.45, "Zn 3d": 0.016}}, "structure": {"cell": {"a": 6.89, "c": 2.924}, "sites": [["Ti", "3f", 0.3881, 0, 0], ["Ni", "1a", 0, 0, 0], ["Ni", "2d", "1/3", "2/3", 0.5], ["Zn", "3g", 0.7188, 0, 0.5]], "relaxed_in": "r²SCAN", "starting_structure": "a calculated one from the Open Quantum Materials Database"}, "ground_state": {"method": "r²SCAN", "program": "our DFT code", "energy_above_hull_meV_per_atom": 44, "magnetic_order": "none"}, "notes_on_the_results": {"notes": ["Within 1.5 eV of the Fermi level the density of states, per eV and atom and averaged over about 0.1 eV, is highest (1.52) at the upper end of that range. Within 1.5 eV of the Fermi level it is lowest (0.25) at +0.95 eV.", "The remaining notes are on the crystal's structure and ground state.", "The crystal lies 44 meV per atom above another structure of this formula, one from Alexandria in space group Cmcm."]}, "run_times": {"this_property": ["Our DFT code, r²SCAN single point with density of states (9 atoms, 432 k-points, 2,662-point k-mesh for the density of states): 2.1 min on 4 vCPUs (Intel Xeon)."]}}